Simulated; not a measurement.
{"formula": "Na3AlP3O9N", "space_group": "P2_13", "property": "band gap", "method": {"name": "HSE06, without phonons or spin–orbit coupling, but for the values that name the coupling", "program": "dft"}, "structure": {"cell": {"a": 9.279}, "sites": [["Na", "4a", 0.0102, 0.0102, 0.0102], ["Na", "4a", 0.3917, 0.3917, 0.3917], ["Na", "4a", 0.7992, 0.7992, 0.7992], ["Al", "4a", 0.5813, 0.5813, 0.5813], ["P", "12b", 0.0784, 0.2406, 0.3293], ["O", "12b", 0.0019, 0.1011, 0.3714], ["O", "12b", 0.0315, 0.8457, 0.2349], ["O", "12b", 0.0511, 0.8375, 0.8099], ["N", "4a", 0.1924, 0.1924, 0.1924]], "relaxed_in": "r²SCAN", "starting_structure": "a measured one from the Crystallography Open Database"}, "values": {"band_gap_eV": 6.92, "gap_type": "indirect, but nearly direct", "valence_top_at": "X", "conduction_bottom_at": "Γ", "least_direct_gap_eV": 6.94, "least_direct_gap_at": "Γ", "band_gap_with_spin_orbit_eV": 6.92}, "ground_state": {"method": "r²SCAN", "program": "dft", "energy_above_hull_meV_per_atom": 0, "band_gap_eV": 5.87, "magnetic_order": "none"}, "notes_on_the_results": {"notes": ["Spin–orbit coupling doesn't change the gap in r²SCAN on this structure, and so is taken not to change HSE06's."], "on_the_method": {"known_error": "In our tests on 19 crystals other than halides to which it gave over 6 eV, HSE06 missed the measured gap, mostly an edge of absorption, by 0.65 eV on average, and was usually too narrow."}}, "run_times": {"this_property": ["HSE06 single point (68 atoms, 2×2×2 k-mesh): 18 s on 32 vCPUs (AMD EPYC).", "r²SCAN+SOC single point with band energies (68 atoms, 3×3×3 k-mesh, with a search for the band edges over many further k-points): 4.5 min on 16 vCPUs (AMD EPYC).", "Together these used 81 vCPU-minutes.", "Of these, the runs added for a study of the band edges with spin–orbit coupling (methods run: r²SCAN+SOC) used 71 vCPU-minutes.", "A calculation may also rest on runs that weren't added for it."]}}